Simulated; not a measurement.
{"formula": "AgAuCr2Se4", "space_group": "P-6m2", "property": "piezoelectric response", "method": {"name": "r²SCAN, from the Berry phases and stresses of strained cells, the Born charges and the vibrations at Γ, at 0 K, with those charges from Berry phases, and with the electronic permittivity in PBEsol+U (U = 2.8 eV on Cr), in its magnetic order", "program": "dft", "known_error": "In our tests of r²SCAN on three crystals like wurtzite, d₃₃ was 2 to 20% from the measured one, and a soft crystal's coefficients, or those whose electrons' and atoms' parts largely cancel, can be much further off; none of those tests was on a magnet."}, "notes": ["The coefficients are the independent ones of one domain, in Voigt's notation, with x along a and y in the plane of a and b. e is for a held strain, and d for a free crystal. Both change sign in the inverted crystal.", "The values leave out spin–orbit coupling.", "The remaining notes are on the crystal's structure and ground state.", "With spin–orbit coupling a gap in r²SCAN is usually too narrow, so it needn't be nearer the real one than the gap without.", "r²SCAN can choose the wrong magnetic order, or give one to a crystal that really has none."], "caution": "Some of these results are doubtful; see the notes after them.", "structure": {"cell": {"a": 3.72, "c": 15.119}, "sites": [["Ag", "1a", 0, 0, 0], ["Au", "1d", "1/3", "2/3", 0.5], ["Cr", "2i", "2/3", "1/3", 0.2526], ["Se", "2g", 0, 0, 0.1638], ["Se", "2h", "1/3", "2/3", 0.3403]], "relaxed_in": "r²SCAN", "starting_structure": "a calculated one from the Open Quantum Materials Database"}, "values": {"largest_longitudinal_e_C_per_m2": 0.03, "largest_longitudinal_d_pC_per_N": 0.6, "largest_shear_d_pC_per_N": 1.1, "size_of_hydrostatic_d_pC_per_N": 0.0, "largest_longitudinal_g_mV_m_per_N": 4.9, "largest_thickness_coupling_k2_percent": 0.0, "largest_shear_thickness_coupling_k2_percent": 0.0, "largest_clamped_film_e31f_C_per_m2": 0.04, "largest_harvesting_figure_GPa": 0.02, "e_C_per_m2": {"e22": 0.03}, "d_pC_per_N": {"d22": 0.6}, "elastic_constants_GPa": {"C11": 89.0, "C12": 29.6, "C13": 47.5, "C33": 239, "C44": 3.8}}, "ground_state": {"method": "r²SCAN", "program": "dft", "energy_above_hull_meV_per_atom": 10, "magnetic_order": "antiferromagnetic"}, "notes_on_the_results": {"notes": ["Perturbation theory here doesn't take r²SCAN with spin, so the electronic permittivity, on which k² and g rest in part, is PBEsol+U's. HSE06 gave no electronic permittivity. The response to a field didn't converge with the k-points of our usual mesh, and no finer one was run. So PBEsol stood in for HSE06, with a U of 2.8 eV on Cr. In our tests PBEsol+U's value was 8 to 34% above HSE06's in seven magnets, and 81% in one with a narrow gap, so it doesn't compare well with another crystal's in HSE06.", "The longitudinal e is largest in size along the lattice's [1 −1 0], at +0.03 C/m². Of that, −0.01 comes from the electrons with the atoms held, and +0.04 from the atoms' shifts.", "A plate's most nearly longitudinal thickness vibration has a coupling k² of under 0.1%, however the plate is cut. A shear thickness vibration's k² is under 0.1% in any cut.", "In a film that its substrate holds in the plane, the transverse coefficient e₃₁,f, which is the charge on its faces for a stretch in the plane, is up to 0.04 C/m² in size, with the film's normal along the lattice's [1 −1 0]. The harvesting figure e₃₁,f²/ε is under 0.1 GPa.", "In size, the largest longitudinal d is 0.6 pC/N, along the lattice's [1 −1 0]. The largest voltage coefficient g of a plate with electrodes on its faces, which is d over the free crystal's permittivity, both along its normal, is 4.9 mV m/N, along the lattice's [1 −1 0]. The largest shear coefficient of any cut is 1.1 pC/N in size, with the field along a, and the shear in a plane that contains the field. The crystal isn't polar, so an equal pressure on all sides gives no polarisation.", "No total e here reaches 0.1 C/m², and two programs' values can differ by 0.02 C/m², so e and the figures that follow from it are rough.", "The lowest vibration at Γ, at 16 cm⁻¹, is too near zero to tell whether the crystal would distort.", "For comparison, the crystal was relaxed again and calculated wholly in PBEsol, with a U of 2.8 eV on Cr. Its volume there is 1.2% smaller. Its gap on the k-mesh is then 0.31 eV. That gives a largest longitudinal e of 0.04 C/m² and d of 0.9 pC/N. That relaxation, and any run in PBEsol with phonons or Berry phases, count in this record's times, but not in its values.", "The remaining notes are on the crystal's structure and ground state.", "Without a U, the gap in r²SCAN of a compound with moments on an open d shell can be several times too narrow."]}, "run_times": {"this_property": ["r²SCAN finite-difference Γ-point phonons with their ground state (8 atoms, 162 k-points, spin-polarised): 2.5 min on 16 vCPUs (Intel Xeon).", "r²SCAN single point with Berry-phase polarisation, 6 runs (8 atoms, spin-polarised): from 33 s (300 k-points) to 38 s (243 k-points) on 4 vCPUs (Intel Xeon), summing to 3.6 min.", "r²SCAN single point with Berry-phase polarisation, 10 runs (8 atoms, spin-polarised): from 17 s (243 k-points) to 47 s (300 k-points) on 16 vCPUs, summing to 4.7 min.", "HSE06 single point (8 atoms, 72 k-points, spin-polarised): 49 s on 16 vCPUs (Intel Xeon).", "HSE06 DFPT permittivity and Born charges with their ground state (8 atoms, 72 k-points, spin-polarised): 9.4 min on 32 vCPUs (Intel Xeon).", "PBEsol+U single point, 17 runs (8 atoms, spin-polarised): from 6 s (50 k-points, light settings) to 29 s (400 k-points) on 4 vCPUs, summing to 4.3 min.", "PBEsol+U search for the lowest filling of the orbitals, 3 runs (8 atoms, 16 k-points, spin-polarised, light settings): 5 to 7 s each on 4 vCPUs, summing to 18 s.", "PBEsol+U single point with band energies, 2 runs (8 atoms, 300 k-points, bands at 96 k-points, spin-polarised): 13 to 17 s each on 16 vCPUs.", "PBEsol+U single point with band energies, 4 runs (8 atoms, 300 k-points, spin-polarised): from 26 s (bands at 30 k-points) to 38 s (bands at 63 k-points) on 4 vCPUs, summing to 2.2 min.", "PBEsol+U DFPT permittivity and Born charges with their ground state (8 atoms, 162 k-points, 432-point k-mesh for the density and further k-points of its own for the field's response, spin-polarised): 3.7 min on 16 vCPUs (Intel Xeon).", "PBEsol+U relaxation (8 atoms, 128 k-points, spin-polarised, 5 steps): 26 s on 4 vCPUs (AMD EPYC).", "PBEsol+U DFPT Γ-point phonons, permittivity and Born charges with their ground state (8 atoms, 243 k-points, further k-points of its own for the field's response, spin-polarised): 2.2 min on 16 vCPUs (Intel Xeon).", "PBEsol+U single point with Berry-phase polarisation, 5 runs (8 atoms, 243 k-points, spin-polarised): 21 to 47 s each on 4 vCPUs (Intel Xeon), summing to 2.6 min.", "Together these used 9.8 vCPU-hours."]}}